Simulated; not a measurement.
{"formula": "BaAg2SiTe3S", "space_group": "Cm", "property": "Bader charges", "method": {"name": "r²SCAN+rVV10, with Bader's analysis of the density", "program": "our DFT code", "known_error": "In our tests on over 100 crystals, our DFT code's and VASP's mean charges of an element differed by 0.01 e in the median, and by about 0.3 e at most, in perchlorates, where our DFT code's match a calculation with all the electrons."}, "notes": ["A Bader charge is not an oxidation state: in a salt it's usually smaller, and in an alloy it also counts how the atoms share the space.", "Our own script averages the atoms' charges, and gives any maximum of the density on a bond between two like atoms of a non-metal or metalloid to those atoms.", "The values leave out spin–orbit coupling.", "The remaining notes are on the crystal's structure and ground state.", "r²SCAN+rVV10 puts Cu's and Ag's filled d levels too high, so such a compound's gap is typically 0.6 to 1.1 eV too narrow, and can close."], "values": {"mean_charges_e": {"Ag": 0.22, "Ba": 1.46, "Si": 1.47, "Te": -0.7, "S": -1.26}, "mean_basin_volumes_Å3": {"Ag": 24.2, "Ba": 28.6, "Si": 12.3, "Te": 38.8, "S": 29.9}}, "structure": {"cell": {"a": 8.87, "b": 10.448, "c": 6.552, "beta": 129.08}, "sites": [["Ag", "4b", 0, 0.24, 0], ["Ba", "2a", 0.4491, 0, 0.4528], ["Si", "2a", -0.0065, 0, 0.5405], ["Te", "2a", 0.6488, 0, 0.1205], ["Te", "4b", 0.1441, 0.1975, 0.5181], ["S", "2a", 0.0182, 0, 0.8829]], "relaxed_in": "r²SCAN+rVV10", "starting_structure": "a calculated one from the Open Quantum Materials Database"}, "ground_state": {"method": "r²SCAN+rVV10", "program": "our DFT code", "energy_above_hull_meV_per_atom": 59, "magnetic_order": "none"}, "run_times": {"this_property": ["Our DFT code, r²SCAN+rVV10 single point with Bader charges (8 atoms, 168 k-points): 50 s on 4 vCPUs (AMD EPYC)."]}}